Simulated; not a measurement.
{"formula": "NiMnO3", "space_group": "R-3", "property": "magnetic ordering temperature, exchange couplings and magnons", "method": {"name": "r²SCAN linear response, with a classical Monte Carlo", "program": "The DFT code and UppASD 6.0.2"}, "notes": ["The spins are turned slightly, with all the electrons free to relax, and the energy is mapped on E = −Σ J e·e over pairs of unit vectors, so a positive J favours parallel spins.", "In a ferrimagnet the Curie–Weiss temperature describes only the susceptibility far above the transition, and says little about the transition itself.", "The magnons are from linear spin-wave theory without anisotropy.", "The response leaves out the U with which the crystal was relaxed.", "The Curie–Weiss temperature is much rougher than an ordering temperature, and can have the wrong sign where couplings compete.", "A coupling's neighbours are the number of such pairs that an atom of its first site has, on average.", "The remaining notes are on the crystal's structure and ground state.", "In our tests on oxides, the gap in r²SCAN with a U missed measured ones by 0.5 eV on average, and was about as often too wide as too narrow.", "r²SCAN+U can choose the wrong magnetic order, or give one to a crystal that really has none."], "values": {"curie_temperature_K": 349, "mean_field_temperature_K": 432, "curie_weiss_temperature_K": -287, "model_keeps_the_order": true, "magnon_bandwidth_meV": 132, "spin_wave_stiffness_meV_Å2": 850, "exchange_stiffness_pJ_per_m": 7.2, "mean_spins_with_what_they_induce_μB": {"Ni": 1.86, "Mn": 2.86}, "chief_couplings": [{"pair": "Ni–Mn", "distance_Å": 2.71, "neighbours": 1, "spins": "opposed", "J_meV": -7.5}, {"pair": "Ni–Mn", "distance_Å": 3.37, "neighbours": 3, "spins": "opposed", "J_meV": -13.1}, {"pair": "Ni–Mn", "distance_Å": 3.53, "neighbours": 3, "spins": "opposed", "J_meV": -10.7}, {"pair": "Ni–Mn", "distance_Å": 3.74, "neighbours": 3, "spins": "opposed", "J_meV": -6.1}, {"pair": "Mn–Mn", "distance_Å": 2.85, "neighbours": 3, "spins": "parallel", "J_meV": 4.2}, {"pair": "Ni–Ni", "distance_Å": 2.9, "neighbours": 3, "spins": "parallel", "J_meV": 3.0}]}, "measured": ["The measured magnetic order is ferrimagnetic, by neutron diffraction (quoted by Mathieu et al., arXiv:1210.4368, 2012).", "The measured Curie temperature is 437 K (quoted by Mahalakshmi et al., Journal of Ovonic Research, 2025).", "A real order can be non-collinear, or repeat over a longer distance than any of the few arrangements that are calculated.", "Measured: Curie temperature 164 °C (ilmenite).", "Measured: Curie temperature 435 K."], "structure": {"cell": {"a": 4.908, "c": 13.619}, "sites": [["Ni", "6c", 0, 0, 0.1441], ["Mn", "6c", 0, 0, 0.3433], ["O", "18f", 0.019, 0.3147, 0.2555]], "relaxed_in": "r²SCAN+U (U = 2.4 eV on Ni and 1.7 eV on Mn)", "starting_structure": "a calculated one from the Materials Project"}, "ground_state": {"method": "r²SCAN+U", "program": "dft", "energy_above_hull_meV_per_atom": 0, "magnetic_order": "ferrimagnetic"}, "notes_on_the_results": {"notes": ["In this calculation it is an insulator.", "All of one atom's couplings add up to: Ni +110, Mn +113 meV. In such a sum each counts as positive where it favours this order. The model fades them out between 7 and 14 Å, and each sum is of the faded ones, though the chief couplings are given whole. In the model, parallel spins lie 97 meV per spin above this order, with the structure held.", "In the model this order is stable against every small turn, so no spiral, canting or other order lies lower.", "The response is on a k-mesh of 216 points, with a smearing of 0.05 eV.", "With the same couplings, quantum spins that all had one S would have mean-field and Curie–Weiss temperatures (S + 1)/S times as large as these classical ones. But the model's moments differ in size, and if the real spins do too, no such factor holds.", "For Cr, Mn, Fe and Ni, r²SCAN's couplings are usually too strong (judging by Alaei et al., arXiv:2504.15764). Classical spins order too low, which partly hides that in the temperature."]}, "run_times": {"this_property": ["r²SCAN single point (10 atoms, 196 k-points, spin-polarised, light settings): 9 s on 4 vCPUs (AMD EPYC).", "r²SCAN single point with exchange couplings (10 atoms, 6×6×6 k-mesh, spin-polarised): 2.3 min on 4 vCPUs (Intel Xeon).", "UppASD, classical Heisenberg Monte Carlo temperature scan with the model's ground state and spin waves (4 spins and 988 couplings per cell, supercells of some thousands of spins): 3.4 min on 2 vCPUs (AMD EPYC).", "Together these used 17 vCPU-minutes."]}}